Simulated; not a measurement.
{"formula": "Sb2Se2S", "space_group": "R3m", "property": "electronic permittivity and Born charges", "method": {"name": "HSE06 perturbation theory, with the ions held, on the structure from r²SCAN+rVV10", "program": "dft", "known_error": "In our tests of HSE06 on 19 crystals without moments, the electronic permittivity was typically 2% from the measured one, and at worst 35% too low."}, "notes": ["The structure's stability wasn't tested in HSE06.", "The values leave out spin–orbit coupling.", "The remaining notes are on the crystal's structure and ground state.", "Without spin–orbit coupling, a narrow gap in r²SCAN+rVV10 of a compound of Sb, Te, Hg or Tl can be too wide as well as too narrow.", "With spin–orbit coupling a gap in r²SCAN+rVV10 is usually too narrow, so it needn't be nearer the real one than the gap without."], "caution": "Some of these results are doubtful; see the notes after them.", "structure": {"cell": {"a": 3.983, "c": 28.615}, "sites": [["Sb", "3a", 0, 0, 0], ["Sb", "3a", 0, 0, 0.2004], ["Se", "3a", 0, 0, 0.388], ["Se", "3a", 0, 0, 0.5997], ["S", "3a", 0, 0, 0.8189]], "relaxed_in": "r²SCAN+rVV10", "starting_structure": "a calculated one from the Alexandria database"}, "values": {"electronic_permittivity": null, "refractive_index": null, "principal_refractive_indices": null, "birefringence": null, "reflectance_below_the_gap": null, "electronic_polarisability_Å3_per_formula_unit": null, "electronic_permittivity_tensor": null, "born_charges_e": null}, "ground_state": {"method": "r²SCAN+rVV10", "program": "dft", "energy_above_hull_meV_per_atom": 47, "magnetic_order": "none"}, "notes_on_the_results": {"notes": ["The field's first k-mesh was too coarse, so HSE06's response is from a finer one.", "The numbers that follow are only as calculated, and are too unsure to count as results. The response to a field didn't converge with the k-points of our usual mesh, nor with those of a finer one.", "Electronic permittivity ε∞, with the ions held: 21.22 in the plane of a and b and 11.13 along c, with a mean of 17.86. Well below the gap and above the vibrations, the mean gives a refractive index of 4.226, and the birefringence is 1.270, with the lower index for a field along c.", "Born charges in e, as means over directions: Sb1 +5.51 (principal values +2.26, +7.14 and +7.14), Sb2 +6.22 (principal values +2.46, +8.09 and +8.09), Se1 −3.21 (principal values −4.54, −4.54 and −0.55), Se2 −4.25 (principal values −4.95, −4.95 and −2.86), S −4.27 (principal values −5.74, −5.74 and −1.32).", "Where the gap without exact exchange is narrow or closed, as it is here, HSE06's electronic permittivity can be far off.", "The remaining notes are on the crystal's structure and ground state.", "Another structure of this formula, one from OQMD in space group R-3m, lies 23 meV per atom below the crystal."]}, "run_times": {"this_property": ["HSE06 single point (5 atoms, 100 k-points): 17 s on 16 vCPUs (AMD EPYC).", "HSE06 DFPT permittivity and Born charges with their ground state (5 atoms, 100 k-points): 11 min on 16 vCPUs (AMD EPYC).", "HSE06 DFPT permittivity and Born charges with their ground state (5 atoms, 392 k-points): 48 min on 32 vCPUs (AMD EPYC).", "Together these used 29 vCPU-hours."]}}